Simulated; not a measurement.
{"series": "IrCl(CO)* → IrCl* + CO*, on the clean faces of conductors", "what_changes": "the face", "about": "These values are gathered from the members' own records, and the series may have further members that aren't given here. A pair of members is compared in the methods that have both. The methods disagree on it if two put it in opposite orders, each by more than any stated margin, and it's otherwise too close to tell if one is within that margin. Signs are counted likewise. A percentage is null where the mean size is within the margin. Agreement between methods doesn't show that they're right.", "quantities": [{"quantity": "the reaction's energy, in eV", "methods_and_checks": ["Plane-wave PAW DFT. rev-vdW-DF2 made the structures and vibrations, from starts that learned potentials proposed, and r²SCAN+rVV10, optB88-vdW and RPBE are single points on those structures. optB88-vdW is close kin to rev-vdW-DF2, so their agreement shows little, and RPBE has no dispersion, so it binds large fragments too weakly. A star marks what is adsorbed. Each fragment is alone in its cell on a clean face, where a film that grows is crowded and rough. Energies are electronic, with no zero-point energy unless they say so. Against 9 binding energies of H, O and small molecules on Ru, Rh and Ir, derived from measurements, the mean absolute error was 0.33 eV (29% of the mean size) in rev-vdW-DF2, 0.49 (43%) in r²SCAN+rVV10, 0.33 (29%) in optB88-vdW and 0.29 (25%) in RPBE. In rev-vdW-DF2, all of them were too strong. RPBE's error is mostly that of NH₃ and two alkanes, which it binds too weakly or not at all. In rev-vdW-DF2, 7 differences between them of over 0.2 eV (0.61 on average) were 25% off, and 100% had the right sign. So rev-vdW-DF2 missed our pass mark (0.2 eV and 25%, with differences under 50% off and 85% right in sign). Trends between faces are barely tested. No measured case had a halogen, a precursor or a large ligand, or was on Mo or a compound. In all 26 whole reactions that were checked against tabulated enthalpies (of metal halides, carbonyls and RuO₄), all four methods put the way from the gaseous precursor to the film too far uphill, by a mean 1.6 to 1.9 eV a molecule (47% to 57% of the mean size). Their spread doesn't show this error, and how it's shared among the steps is unknown."], "members": [{"member": "Ir(111)", "rev-vdW-DF2": -0.28, "r²SCAN+rVV10": -0.27, "optB88-vdW": -0.31, "RPBE": -0.58}, {"member": "IrAl(110)", "rev-vdW-DF2": -0.02, "r²SCAN+rVV10": -0.02, "optB88-vdW": -0.02, "RPBE": -0.2}, {"member": "IrSi(011)", "rev-vdW-DF2": 0.6, "r²SCAN+rVV10": 0.7, "optB88-vdW": 0.57, "RPBE": 0.64}], "agreement": {"margin": 0.05, "all methods but RPBE": {"on_each_member's_sign": {"agree": 2, "disagree": 0, "too_close_to_tell": 1}, "on_each_pair's_order": {"agree": 3, "disagree": 0}}, "all methods": {"on_each_member's_sign": {"agree": 2, "disagree": 0, "too_close_to_tell": 1}, "on_each_pair's_order": {"agree": 3, "disagree": 0}}, "r²SCAN+rVV10 against rev-vdW-DF2": {"on_each_member's_sign": {"agree": 2, "disagree": 0, "too_close_to_tell": 1}, "on_each_pair's_order": {"agree": 3, "disagree": 0}, "mean_difference": 0.0367, "mean_absolute_difference_as_percent_of_the_mean_size": 12.2, "mean_absolute_difference_in_changes_between_members_as_percent_of_their_mean_size": 11.4}, "optB88-vdW against rev-vdW-DF2": {"on_each_member's_sign": {"agree": 2, "disagree": 0, "too_close_to_tell": 1}, "on_each_pair's_order": {"agree": 3, "disagree": 0}, "mean_difference": -0.02, "mean_absolute_difference_as_percent_of_the_mean_size": 6.7, "mean_absolute_difference_in_changes_between_members_as_percent_of_their_mean_size": 3.4}, "RPBE against rev-vdW-DF2": {"on_each_member's_sign": {"agree": 2, "disagree": 0, "too_close_to_tell": 1}, "on_each_pair's_order": {"agree": 3, "disagree": 0}, "mean_difference": -0.147, "mean_absolute_difference_as_percent_of_the_mean_size": 57.8, "mean_absolute_difference_in_changes_between_members_as_percent_of_their_mean_size": 38.6}}}, {"quantity": "the barrier, as the rise from the reactants to the highest of them, the top and the products, in eV", "methods_and_checks": ["Plane-wave PAW DFT. rev-vdW-DF2 made the structures and vibrations, from starts that learned potentials proposed, and r²SCAN+rVV10, optB88-vdW and RPBE are single points on those structures. optB88-vdW is close kin to rev-vdW-DF2, so their agreement shows little, and RPBE has no dispersion, so it binds large fragments too weakly. A star marks what is adsorbed. Each fragment is alone in its cell on a clean face, where a film that grows is crowded and rough. Energies are electronic, with no zero-point energy unless they say so. Against 15 barriers of small molecules on Ru, Rh, Ir and NiAl, derived from measurements (three are those of functionals that match molecular beams, one of them RPBE), the mean absolute error was 0.41 eV (46% of the mean size) in rev-vdW-DF2, 0.50 (55%) in r²SCAN+rVV10, 0.35 (39%) in optB88-vdW and 0.16 (18%) in RPBE. On average rev-vdW-DF2 put the 7 from the gas 0.56 eV (77%) too low, the 5 splittings on the surface 0.29 eV (31%) too low and the 3 recombinations 0.28 eV (22%) too high. In rev-vdW-DF2, 29 differences between them of over 0.2 eV (0.87 on average) were 58% off, and 86% had the right sign. So rev-vdW-DF2 missed our pass mark (0.2 eV and 25%, with differences under 50% off and 85% right in sign). RPBE met it. Trends between faces are barely tested. No measured case had a halogen, a precursor or a large ligand, or was on Mo or a silicide. In all 26 whole reactions that were checked against tabulated enthalpies (of metal halides, carbonyls and RuO₄), all four methods put the way from the gaseous precursor to the film too far uphill, by a mean 1.6 to 1.9 eV a molecule (47% to 57% of the mean size). Their spread doesn't show this error, and how it's shared among the steps is unknown."], "members": [{"member": "Ir(111)", "rev-vdW-DF2": 0.41, "r²SCAN+rVV10": 0.46, "optB88-vdW": 0.37, "RPBE": 0.18}, {"member": "IrAl(110)", "rev-vdW-DF2": 0.98, "r²SCAN+rVV10": 0.96, "optB88-vdW": 1.03, "RPBE": 1.13}, {"member": "IrSi(011)", "rev-vdW-DF2": 1.1, "r²SCAN+rVV10": 1.13, "optB88-vdW": 1.07, "RPBE": 0.84}], "agreement": {"margin": 0.05, "all methods but RPBE": {"on_each_member's_sign": {"agree": 3, "disagree": 0}, "on_each_pair's_order": {"agree": 2, "disagree": 0, "too_close_to_tell": 1}}, "all methods": {"on_each_member's_sign": {"agree": 3, "disagree": 0}, "on_each_pair's_order": {"agree": 2, "disagree": 1}}, "r²SCAN+rVV10 against rev-vdW-DF2": {"on_each_member's_sign": {"agree": 3, "disagree": 0}, "on_each_pair's_order": {"agree": 3, "disagree": 0}, "mean_difference": 0.02, "mean_absolute_difference_as_percent_of_the_mean_size": 4.0, "mean_absolute_difference_in_changes_between_members_as_percent_of_their_mean_size": 10.1}, "optB88-vdW against rev-vdW-DF2": {"on_each_member's_sign": {"agree": 3, "disagree": 0}, "on_each_pair's_order": {"agree": 2, "disagree": 0, "too_close_to_tell": 1}, "mean_difference": -0.00667, "mean_absolute_difference_as_percent_of_the_mean_size": 4.8, "mean_absolute_difference_in_changes_between_members_as_percent_of_their_mean_size": 13.0}, "RPBE against rev-vdW-DF2": {"on_each_member's_sign": {"agree": 3, "disagree": 0}, "on_each_pair's_order": {"agree": 2, "disagree": 1}, "mean_difference": -0.113, "mean_absolute_difference_as_percent_of_the_mean_size": 25.7, "mean_absolute_difference_in_changes_between_members_as_percent_of_their_mean_size": 59.4}}}]}